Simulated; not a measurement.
{"formula": "Fe2InI6Cl2", "space_group": "P1", "property": "relaxed structure and formation energy", "method": {"name": "r²SCAN+U+rVV10 (U = 2.5 eV on Fe)", "program": "dft", "known_error": "On oxides and halides with a U in our tests, it missed measured formation enthalpies by 0.03 eV per atom and volumes by 2% on average. Its competing phases and elements may have used any of our builds. Put on one zero, their energies agreed within 0.13 meV per atom in nine of ten, but about one magnetic run in fifty ended in another state."}, "notes": ["A learned potential took the relaxation's first steps, and DFT finished it. No distortion of lower symmetry was looked for, except any that an order of spins or orbitals brings, so the crystal may be unstable against one.", "The values with spin–orbit coupling rest on a further run, with no atom moved and the spins started along c. All the others leave it out.", "The hull is built from a list of measured and predicted phases of these elements, in the same method. Most of those were relaxed by a learned potential and then loosely by DFT, which in a few left the potential's cell as it was.", "The energies of the metals with a U, and of O₂, F₂ and Cl₂, each have a shift that is fitted to measured formation enthalpies.", "A label such as Fe1 counts that element's sites, in the structure's order.", "Our list of phases has no other structure of this formula, so none was compared.", "Its gap is called direct or indirect in the zone of the magnetic cell, which is twice as large as the crystal's primitive cell and folds its bands.", "In our tests on five chlorides and bromides, the gap in r²SCAN with a U was up to 1.5 eV too narrow.", "With spin–orbit coupling a gap in r²SCAN+U+rVV10 is usually too narrow, so it needn't be nearer the real one than the gap without.", "r²SCAN+U+rVV10 can choose the wrong magnetic order, or give one to a crystal that really has none.", "With a U, an order of the d orbitals can distort a crystal far more than it really does."], "caution": "Some of these results are doubtful; see the notes after them.", "values": {"formation_energy_eV_per_atom": -0.504, "energy_above_hull_meV_per_atom": 169, "band_gap_eV": 0.8, "gap_is_direct": false, "least_direct_gap_eV": 0.96, "density_g_per_cm3": 4.11, "volume_Å3_per_atom": 38.89, "magnetic_order": "antiferromagnetic", "kind_of_order_is_decided_in_this_method": true, "net_moment_μB_per_formula_unit": 0.0, "formation_energy_with_spin_orbit_eV_per_atom": -0.496, "band_gap_with_spin_orbit_eV": 0.68, "dimensions_of_bonding": 2, "is_polar": true, "nearest_neighbours_Å": {"Fe–Cl": 2.14, "Fe–I": 2.6, "In–I": 2.83}, "neighbours": {"Fe1 and Fe2": "1 Cl at 2.14 to 2.18 Å and 3 I at 2.60 to 2.70 Å [FeClI₃ tetrahedron, angles 105 to 115°]", "In": "6 I at 2.83 to 3.08 Å [InI₆ octahedron, angles 82 to 96°]", "I1, I2, I3, I4, I5 and I6": "1 Fe at 2.60 to 2.70 Å and 1 In at 2.83 to 3.08 Å (Fe–I–In 121 to 124°)", "Cl1 and Cl2": "1 Fe at 2.14 to 2.18 Å"}, "lowest_mixture_of_other_formulas": [{"formula": "InI3", "space_group": "C2/m", "share_of_atoms": 0.364, "formation_energy_eV_per_atom": -0.614, "structure_is_by_analogy": true}, {"formula": "FeCl2", "space_group": "C2/m", "share_of_atoms": 0.273, "formation_energy_eV_per_atom": -1.217, "structure_is_from": "the Materials Project"}, {"formula": "FeI2", "space_group": "C2/m", "share_of_atoms": 0.273, "formation_energy_eV_per_atom": -0.431, "structure_is_from": "the Materials Project"}, {"formula": "I2", "share_of_atoms": 0.091}], "energy_above_that_mixture_meV_per_atom": 169}, "structure": {"cell": {"a": 7.187, "b": 7.205, "c": 9.49, "alpha": 89.3, "beta": 88.64, "gamma": 60.58}, "sites": [["Fe", "1a", 0, 0, 0], ["Fe", "1a", 0.3251, 0.3285, 0.5485], ["In", "1a", 0.6629, 0.6632, 0.2597], ["I", "1a", 0.018, 0.6444, 0.1114], ["I", "1a", 0.337, 0.6712, 0.4704], ["I", "1a", 0.3479, 0.0012, 0.0957], ["I", "1a", 0.6438, 0.3381, 0.103], ["I", "1a", 0.6668, 0.9853, 0.4662], ["I", "1a", 0.98, 0.3341, 0.4674], ["Cl", "1a", 0.3183, 0.3303, 0.7744], ["Cl", "1a", 0.9879, 0.9813, 0.7715]], "relaxed_in": "r²SCAN+U+rVV10 (U = 2.5 eV on Fe)", "before_relaxation": {"source": "a calculated one from the Alexandria database", "space_group": "P-3", "cell": {"a": 7.423, "c": 9.957}, "sites": [["Fe", "2d", "1/3", "2/3", 0.2663], ["In", "1a", 0, 0, 0], ["I", "6g", 0.0047, 0.3348, 0.1813], ["Cl", "2d", "1/3", "2/3", 0.4816]]}}, "notes_on_the_results": {"notes": ["The crystal's relaxation began in space group P-3 with 11 atoms in the primitive cell, and didn't keep that symmetry.", "Through its 3 I and 1 Cl, each Fe shares corners with 3 In. Through its 6 I, In shares corners with 6 Fe.", "The strongest bonds, judged by their lengths, form layers, and the shortest contact between those is I–Cl at 3.71 Å.", "The formation energy is relative to Fe's fitted energy, fcc In, solid I₂ and Cl₂'s fitted energy.", "Occupations of the d shells' natural orbitals, out of 1 for each spin, with U = 2.5 eV on Fe: Fe1, majority 1.00 × 3, 0.99 × 2 and minority 0.97, 0.14, 0.11, 0.09, 0.04; Fe2, majority 1.00 × 4, 0.99 and minority 0.30, 0.29, 0.27, 0.12 × 2.", "The electrons with a U may settle in several states, and this is the lowest that a search found in this cell. The orbitals with a U have less symmetry than the starting structure, and the atoms were free to follow.", "Its band edges weren't searched for again with spin–orbit coupling, so its gap with that may be too wide."]}, "run_times": {"relaxation_and_ground_state": ["The learned potential PET-OMat, first guess at the structure, which DFT may not use (11 atoms): 7 s on 4 vCPUs (Intel Xeon).", "r²SCAN+U+rVV10 single point (11 atoms, 24 k-points, spin-polarised): 35 s on 4 vCPUs (AMD EPYC).", "r²SCAN+U+rVV10 single point (11 atoms, 24 k-points, spin-polarised): 5.9 min on 16 vCPUs (Intel Xeon).", "r²SCAN+U+rVV10 search for the lowest filling of the orbitals, 3 runs (spin-polarised, light settings): from 2.1 min (22 atoms, 4 k-points) to 6.0 min (11 atoms, 8 k-points) on 4 vCPUs (AMD EPYC), summing to 12 min.", "r²SCAN+U+rVV10 relaxation, 5 runs (spin-polarised): from 50 s (11 atoms, 100 k-points, 2 steps) to 13 min (11 atoms, 81 k-points, 13 steps) on 16 vCPUs, summing to 26 min.", "r²SCAN+U+rVV10 single point, 25 runs (spin-polarised): from 15 s (22 atoms, 8 k-points, light settings) to 2.7 min (22 atoms, 20 k-points, light settings) on 16 vCPUs, summing to 20 min.", "r²SCAN+U+rVV10 single point (11 atoms, 40 k-points, light settings): 18 s on 4 vCPUs (AMD EPYC).", "r²SCAN+U+rVV10 single point with band energies, 4 runs (22 atoms, spin-polarised): from 40 s (18 k-points, bands at 10 k-points) to 4.7 min (60 k-points, bands at 117 k-points) on 16 vCPUs (Intel Xeon), summing to 11 min.", "r²SCAN+U+rVV10+SOC single point with band energies (22 atoms, 18 k-points, bands at 10 k-points): 2.3 min on 16 vCPUs (Intel Xeon).", "Together these used 18 vCPU-hours."]}}